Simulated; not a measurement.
{"series": "The electrode's outermost Pt site at interface 1, in a stack of monoclinic HfO₂(010) between Pt(111) electrodes, by what takes it", "what_changes": "what takes it", "about": "These values are gathered from the members' own records, and the series may have further members that aren't given here. A pair of members is compared in the methods that have both. The methods disagree on it if two put it in opposite orders, each by more than any stated margin, and it's otherwise too close to tell if one is within that margin. Signs are counted likewise. A percentage is null where the mean size is within the margin. Agreement between methods doesn't show that they're right.", "quantities": [{"quantity": "the formation energy at the electrode's Fermi level, with atoms from their elements, in eV", "methods_and_checks": ["Plane-wave PAW DFT, with waves that fade out about a cutoff of 510 eV and end at 561, a shifted 2×2×1 k-mesh and 0.2 eV of Gaussian smearing, extrapolated to none. The meta-GGA r²SCAN relaxed all the atoms, and so did the screened hybrid HSE06 for a defect that was put over 3.5 Å into the oxide. The other values, with the meta-GGA LAK's and the GGA PBEsol's, are single points on r²SCAN's structures. Each functional's last run had a search for lower electronic states, and a free spin unless a note says otherwise. A hybrid gives the oxide the widest gap of these, and is the least suited to the metal. Against 10 measured barriers for electrons, in stacks with stoichiometric interfaces, HSE06 was 1.34 eV off on average (42% of their size), mostly too low. That failed our check, as it did no better between like cases than predicting no change. Against 8 measured barriers for electrons, in stacks with oxidised interfaces, HSE06 was 0.80 eV off on average (25% of their size), mostly too low. That failed our check, as it did no better between like cases than predicting no change. A defect's shift of the barrier had the measured sign in 9 of 9 cases in HSE06, as a median over sites, though 7 of those medians were under 0.1 eV. No formation energy or size of a shift was checked. The cell is neutral, so any charge on the defect comes from the electrodes, whose Fermi level sets it. Every value is for this cell's 9.4 × 10¹³ defects per cm², with no correction to a lone defect. Inside the oxide that density favours smaller charges, lowers a positive defect's levels and raises a negative one's. No value has vibrations or temperature. The site lies in the electrode's outer plane at interface 1, where Pt68 had nine Pt and one O."], "members": [{"member": "Al", "note": "With a free spin HSE06 makes a false magnet of this electrode (0.34 μB on its average atom), so its values here have no spin. With a free spin LAK makes a false magnet of this electrode (0.29 μB on its average atom), so its values here have no spin.", "HSE06": -3.48, "LAK": -3.09, "r²SCAN": -3.25, "PBEsol": -3.13}, {"member": "a vacancy", "note": "With a free spin HSE06 makes a false magnet of this electrode (0.34 μB on its average atom), so its values here have no spin. With a free spin LAK makes a false magnet of this electrode (0.29 μB on its average atom), so its values here have no spin.", "HSE06": 1.41, "LAK": 0.7, "r²SCAN": 1.18, "PBEsol": 1.37}], "agreement": {"margin": 0.05, "all methods": {"on_each_member's_sign": {"agree": 2, "disagree": 0}, "on_each_pair's_order": {"agree": 1, "disagree": 0}}, "LAK against HSE06": {"on_each_member's_sign": {"agree": 2, "disagree": 0}, "on_each_pair's_order": {"agree": 1, "disagree": 0}, "mean_difference": -0.16, "mean_absolute_difference_as_percent_of_the_mean_size": 22.5, "mean_absolute_difference_in_changes_between_members_as_percent_of_their_mean_size": 22.5}, "r²SCAN against HSE06": {"on_each_member's_sign": {"agree": 2, "disagree": 0}, "on_each_pair's_order": {"agree": 1, "disagree": 0}, "mean_difference": 0.0, "mean_absolute_difference_as_percent_of_the_mean_size": 9.4, "mean_absolute_difference_in_changes_between_members_as_percent_of_their_mean_size": 9.4}, "PBEsol against HSE06": {"on_each_member's_sign": {"agree": 2, "disagree": 0}, "on_each_pair's_order": {"agree": 1, "disagree": 0}, "mean_difference": 0.155, "mean_absolute_difference_as_percent_of_the_mean_size": 8.0, "mean_absolute_difference_in_changes_between_members_as_percent_of_their_mean_size": 8.0}}}, {"quantity": "the shift of the electron barrier at the nearer interface, in eV", "methods_and_checks": ["Plane-wave PAW DFT, with waves that fade out about a cutoff of 510 eV and end at 561, a shifted 2×2×1 k-mesh and 0.2 eV of Gaussian smearing, extrapolated to none. The meta-GGA r²SCAN relaxed all the atoms, and so did the screened hybrid HSE06 for a defect that was put over 3.5 Å into the oxide. The other values, with the meta-GGA LAK's and the GGA PBEsol's, are single points on r²SCAN's structures. Each functional's last run had a search for lower electronic states, and a free spin unless a note says otherwise. A hybrid gives the oxide the widest gap of these, and is the least suited to the metal. Against 10 measured barriers for electrons, in stacks with stoichiometric interfaces, HSE06 was 1.34 eV off on average (42% of their size), mostly too low. That failed our check, as it did no better between like cases than predicting no change. Against 8 measured barriers for electrons, in stacks with oxidised interfaces, HSE06 was 0.80 eV off on average (25% of their size), mostly too low. That failed our check, as it did no better between like cases than predicting no change. A defect's shift of the barrier had the measured sign in 9 of 9 cases in HSE06, as a median over sites, though 7 of those medians were under 0.1 eV. No formation energy or size of a shift was checked. The cell is neutral, so any charge on the defect comes from the electrodes, whose Fermi level sets it. Every value is for this cell's 9.4 × 10¹³ defects per cm², with no correction to a lone defect. Inside the oxide that density favours smaller charges, lowers a positive defect's levels and raises a negative one's. No value has vibrations or temperature. The site lies in the electrode's outer plane at interface 1, where Pt68 had nine Pt and one O."], "members": [{"member": "Al", "note": "With a free spin HSE06 makes a false magnet of this electrode (0.34 μB on its average atom), so its values here have no spin. With a free spin LAK makes a false magnet of this electrode (0.29 μB on its average atom), so its values here have no spin.", "HSE06": -0.03, "LAK": -0.02, "r²SCAN": -0.02, "PBEsol": -0.02}, {"member": "a vacancy", "note": "With a free spin HSE06 makes a false magnet of this electrode (0.34 μB on its average atom), so its values here have no spin. With a free spin LAK makes a false magnet of this electrode (0.29 μB on its average atom), so its values here have no spin.", "HSE06": 0.07, "LAK": 0.06, "r²SCAN": 0.06, "PBEsol": 0.06}], "agreement": {"margin": 0.02, "all methods": {"on_each_member's_sign": {"agree": 1, "disagree": 0, "too_close_to_tell": 1}, "on_each_pair's_order": {"agree": 1, "disagree": 0}}, "LAK against HSE06": {"on_each_member's_sign": {"agree": 1, "disagree": 0, "too_close_to_tell": 1}, "on_each_pair's_order": {"agree": 1, "disagree": 0}, "mean_difference": 0.0, "mean_absolute_difference_as_percent_of_the_mean_size": 20.0, "mean_absolute_difference_in_changes_between_members_as_percent_of_their_mean_size": 20.0}, "r²SCAN against HSE06": {"on_each_member's_sign": {"agree": 1, "disagree": 0, "too_close_to_tell": 1}, "on_each_pair's_order": {"agree": 1, "disagree": 0}, "mean_difference": 0.0, "mean_absolute_difference_as_percent_of_the_mean_size": 20.0, "mean_absolute_difference_in_changes_between_members_as_percent_of_their_mean_size": 20.0}, "PBEsol against HSE06": {"on_each_member's_sign": {"agree": 1, "disagree": 0, "too_close_to_tell": 1}, "on_each_pair's_order": {"agree": 1, "disagree": 0}, "mean_difference": 0.0, "mean_absolute_difference_as_percent_of_the_mean_size": 20.0, "mean_absolute_difference_in_changes_between_members_as_percent_of_their_mean_size": 20.0}}}]}